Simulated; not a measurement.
{"fragment": "CH3N(CH2)CHCH(CH3)O", "formula": "C5H10NO", "face": "NiSi₂(111)", "about": "Part of a network of reactions for the thermal atomic layer deposition of NiSi2 on itself. The slab was cut from the crystal at rev-vdW-DF2's lattice (a = 5.437 Å), and is 10.9 Å thick, with its lowest 50% of atoms held and Si outermost. In rev-vdW-DF2 it had the lowest surface energy of 18 endings of 9 low-index faces that aren't polar, each in its smallest cell, at chemical potentials midway between those of the film's equilibria with its two neighbouring solids. In rev-vdW-DF2's tests of this slab with Cl, CO and an adatom, a finer k-mesh than the energies' moved an energy of adsorption by up to 0.02 eV (2.5%), a wider cell (where the site was the same) by 0.009 eV (1.1%), and more held layers by 0.01 eV (1.2%), where the percentages are of those energies' mean size.", "method": "Plane-wave PAW DFT. rev-vdW-DF2 made the structures and vibrations, from starts that learned potentials proposed, and r²SCAN+rVV10, optB88-vdW and RPBE are single points on those structures. optB88-vdW is close kin to rev-vdW-DF2, so their agreement shows little, and RPBE has no dispersion, so it binds large fragments too weakly. A star marks what is adsorbed. Each fragment is alone in its cell on a clean face, where a film that grows is crowded and rough. Energies are electronic, with no zero-point energy unless they say so. The slab is Ni36Si72, with its lowest 54 atoms held, in a cell of 1.15 nm² by 27.5 Å, with a dipole correction. Its k-mesh is 2×2 shifted for structures and 3×3 shifted for energies, which are extrapolated from a Gaussian smearing of 0.2 eV. Each energy had a search for lower electronic states. rev-vdW-DF2's also tested for a magnet, and the other methods have spin only where it found one. Free molecules and solids were relaxed in rev-vdW-DF2 too, in cells and meshes of their own, and each method has one cutoff for them and the slab. Atoms count as bonded within 1.22 times the sum of their covalent radii plus 0.1 Å, and hollows of different stacking aren't told apart. Wavenumbers are with the slab held still, so by the reduced mass the stretch of a bond to one of its atoms is too low, by up to about half where that atom is much the lighter.", "search": "The learned potential PET-MAD relaxed 112 starts, which were made by docking it at random sites. It then tried 96 changes to the lowest. Another learned potential relaxed 144 more starts. DFT relaxed 3 of the proposed structures.", "known_errors": ["Against 9 binding energies of H, O and small molecules on Ru, Rh and Ir, derived from measurements, the mean absolute error was 0.33 eV (29% of the mean size) in rev-vdW-DF2, 0.49 (43%) in r²SCAN+rVV10, 0.33 (29%) in optB88-vdW and 0.29 (25%) in RPBE. In rev-vdW-DF2, all of them were too strong. RPBE's error is mostly that of NH₃ and two alkanes, which it binds too weakly or not at all. In rev-vdW-DF2, 7 differences between them of over 0.2 eV (0.61 on average) were 25% off, and 100% had the right sign. So rev-vdW-DF2 missed our pass mark (0.2 eV and 25%, with differences under 50% off and 85% right in sign). Trends between faces are barely tested. No measured case had a halogen, a precursor or a large ligand, or was on Mo or a compound.", "A random 75 early fragments were searched again, about three times as hard and from another seed. In rev-vdW-DF2 that found a state over 0.1 eV lower (3% of a mean formation energy) in 6 of them, by at most 0.8 eV. The larger ones among them had had about 50 to 65 starts on PET-MAD, where later ones have 112."], "first_starts_that_became_something_else_on_PET-MAD": {"cyclo[CH(CH3)CH(N(CH2)(CH3))O]*": 9, "CH3N(CH2)CHC(CH3)O* + H*": 3, "cyclo[CH(CH3)CHN(CH3)CH2O]*": 2, "CH3CHCHN(CH2)CH3* + O*": 1, "others": 1}, "formation_energy_eV": {"reaction": "5 CH4(g) + NH3(g) + H2O(g) → CH3N(CH2)CHCH(CH3)O* + 7.5 H2(g)", "rev-vdW-DF2": 3.55, "r²SCAN+rVV10": 3.96, "optB88-vdW": 3.39, "RPBE": 5.89, "range": "2.50 eV, 60% of their mean size (0.57 eV without RPBE)", "signs": "agree"}, "in_rev-vdW-DF2": {"bonded": "C to 1 Si (×2); O to 1 Si", "bonds_to_the_slab_Å": {"C1–Si(s)": [2.0], "C9–Si(s)": [2.07], "O17–Si(s)": [1.68]}, "own_bonds_Å": {"C1–N4": 1.43, "N4–C5": 1.46, "N4–C9": 1.42, "C9–C11": 1.55, "C11–C13": 1.53, "C11–O17": 1.43}, "bader_charge_e": -1.53, "bader_charges_e": {"C1": -0.17, "N4": -1.04, "C5": 0.34, "C9": -0.07, "C11": 0.5, "C13": 0.04, "O17": -1.33}, "work_function_eV": {"clean": 4.74, "with_it": 3.89}, "largest_move_of_a_slab_atom_Å": 0.26, "poses_and_their_eV_above_it_on_the_structures_mesh": [["C to 1 Si (×2); O to 1 Si", 0.0], ["C to 1 Si (×2); O to 1 Si", 0.28], ["C to 1 Si; O to 1 Si", 0.41]], "structure_Å": "C1 0.00 0.00 1.91; H2 -0.87 -0.36 2.48; H3 0.85 -0.68 2.08; N4 0.29 1.35 2.29; C5 -0.73 2.10 3.00; H6 -1.73 1.72 2.75; H7 -0.70 3.16 2.70; H8 -0.59 2.04 4.09; C9 1.49 2.02 1.93; H10 1.55 2.94 2.53; C11 2.82 1.27 2.23; H12 3.64 1.93 1.89; C13 2.96 1.03 3.73; H14 2.15 0.39 4.10; H15 3.92 0.52 3.93; H16 2.94 1.98 4.28; O17 2.96 -0.01 1.60; Si(s) -0.44 -0.30 -0.02; Si(s) 1.46 2.85 0.04; Si(s) 3.34 -0.30 -0.01"}, "run_times": ["a search for a fragment's poses with the learned potential PET-MAD (125 atoms): 1,330 s on 16 vCPUs (Intel Xeon).", "relaxations with a learned potential, and not DFT (125 atoms): 23 s on one shared H100.", "rev-vdW-DF2 relaxation of a slab, 4 runs (108 to 125 atoms): 33 to 458 s each on 16 vCPUs (AMD EPYC, Intel Xeon).", "rev-vdW-DF2 single point on a slab, with a search for lower electronic states, 3 runs (108 to 125 atoms): 26 to 417 s each on 16 vCPUs (AMD EPYC, Intel Xeon).", "r²SCAN+rVV10 single point on a slab, with a search for lower electronic states, 2 runs (108 to 125 atoms): 128 to 204 s each on 16 vCPUs (AMD EPYC).", "optB88-vdW single point on a slab, with a search for lower electronic states, 2 runs (108 to 125 atoms): 47 to 61 s each on 16 vCPUs (AMD EPYC).", "RPBE single point on a slab, with a search for lower electronic states, 2 runs (108 to 125 atoms): 45 to 460 s each on 16 vCPUs (AMD EPYC, Intel Xeon).", "rev-vdW-DF2 force constants of an adsorbate by finite differences in the DFT code, 3 runs (125 atoms): 615 to 5,962 s each on 16 vCPUs (AMD EPYC, Intel Xeon)."]}